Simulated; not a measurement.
{"material": "amorphous SiO₂/largely crystalline HfO₂ with an oxide layer of 50% Bi and 50% Rb", "family": "dipole layers between amorphous silica and largely crystalline hafnia", "design": {"dopant": "Rb", "codopant": "Bi", "share": 50}, "added_cations_1e14_per_cm2": {"Bi": 3.63, "Rb": 3.63}, "method": "Learned potentials made this structure. NEP89 quenched the two films, and PET-MAD relaxed them, and then, with every mass set to 25 u, melted the middle of the stack at 5000 K, held it at 3200 K for 4.5 ps, cooled it to 1400 K in 9 ps and then to 100 K, and relaxed it. r²SCAN at 500 eV (PAW, Γ point, dipole correction) then relaxed it for up to 12 steps, towards 0.12 eV/Å. Atoms tagged 0 stayed where the potentials put them, and those tagged 2 moved as one body. The undoped stacks' and crystalline oxides' values were calculated beforehand in the DFT code, with the same PAW files. A threshold shift is the vacuum step of a blank, which is the same stack with a layer of HfO₂, less this stack's.", "check_against_measurements": "This method missed its check: for six elements, differences between mean shifts were 0.32 V off, where 0.25 was allowed and predicting no change gives 0.44. That supports a large change's direction, and not its size. The other quantities are unchecked. No measured shift was compared for Bi. No measured shift was compared for Rb.", "limits": "There is no silicon channel, gate metal or fixed charge, and the layer was put at the interface by hand. The potentials have no explicit long-range electrostatics. PET-MAD's energies favour large dipoles more than r²SCAN's do, so it probably exaggerates differences between layers. The slab's free faces can set its gap. The melt's height is fixed by an assumed volume for each oxide, which the added thickness mostly repeats.", "note": "This is one small glass. Its step scatters from glass to glass by 0.6 to 1.2 V, depending on the layer, so only the mean of many is a prediction. A state's shares are as the DFT code divides it among the atoms, and another division would give other shares.", "zero_of_the_shifts": "The blank only adds HfO₂ to HfO₂, which should shift nothing, yet its vacuum step lies 0.26 ± 0.05 V from that of the stack with no layer, for an unknown cause. So the zero of these shifts is unsure by about that much, and those from the blank were mostly more negative than the measured ones.", "threshold_shift_of_all_cells_V": {"mean": -1.422, "standard_error": 0.084, "cells": 125, "mean_from_the_stack_with_no_layer": -1.171}, "r2SCAN": {"vacuum_step_hafnia_less_silica_eV": 0.314, "slab_gap_eV": 3.186, "highest_filled_state_shares": {"Si": 0.0, "O": 0.93, "Hf": 0.05, "Rb": 0.0, "Bi": 0.02}, "lowest_empty_state_shares": {"Si": 0.02, "O": 0.4, "Hf": 0.05, "Rb": 0.05, "Bi": 0.48}, "threshold_shift_V": -2.093, "largest_force_left_eV_per_angstrom": 0.106, "dopants": {"Bi": {"effective_coordination_number": 3.0, "oxygen_bond_angstrom": 2.097, "share_of_its_oxygens_on_Si": 0.31, "share_of_its_oxygens_on_Hf": 0.77}, "Rb": {"effective_coordination_number": 6.18, "oxygen_bond_angstrom": 2.921, "share_of_its_oxygens_on_Si": 0.5, "share_of_its_oxygens_on_Hf": 0.55}}, "Si_O_Si_bridges": 45, "oxygens_on_one_Si": 6, "O_O_bonds": 0}, "structure_from_the_learned_potentials": {"cell_angstrom": [10.5, 10.5, 30.0], "elements": "Si O O Si O O O O O O O O O O Si O O O O Si O Si O Si O O O Si O O Si O Si Si O O O O O Si O O Si Si Si Si Si O O O O O O Si Si O O O Si Si Si Si O O O O O O Si Si O O O O O Hf O O Hf Hf O O O Hf Hf O Hf O Hf O O Hf O O O O O O O O O O Hf Hf O Hf O Hf Hf Hf O O Hf O O O O O O O O Hf O O O O O O Hf O O Hf O Hf Hf O Hf O Hf Hf Hf O O O O Rb Bi O Rb O O Rb O Bi O Rb O Bi Bi O", "tags": "0110000011001011011111110101001001100110111010111110011011000011000001101222211212122212221112222212212111211111211122111211212112221111222121221111111111111111", "positions_angstrom": [[5.218, 5.362, 8.217], [1.278, 6.066, 11.917], [8.405, 3.881, 9.568], [4.324, 3.213, 6.328], [1.137, 1.319, 6.143], [6.629, 0.207, 6.346], [0.399, 10.289, 8.298], [4.559, 6.758, 7.658], [2.198, 2.49, 10.52], [3.115, 1.585, 12.784], [2.836, 3.386, 5.686], [2.194, 7.564, 6.874], [0.89, 8.113, 10.126], [7.838, 1.337, 8.463], [1.04, 2.862, 9.464], [9.522, 6.247, 10.352], [4.456, 1.588, 6.456], [9.171, 9.401, 10.115], [5.797, 6.834, 12.063], [9.922, 0.777, 13.927], [5.355, 5.46, 9.819], [4.392, 9.825, 9.643], [3.414, 0.192, 10.595], [6.303, 2.554, 11.822], [0.028, 6.51, 5.725], [10.345, 10.098, 14.926], [10.154, 7.907, 7.879], [0.231, 7.009, 11.162], [5.563, 3.87, 5.452], [4.366, 4.037, 7.75], [2.082, 2.348, 13.825], [4.326, 9.26, 6.505], [7.028, 4.199, 6.153], [9.588, 4.965, 9.346], [9.995, 8.019, 12.251], [3.38, 8.829, 8.87], [7.637, 2.713, 6.362], [5.398, 9.015, 10.621], [2.061, 3.941, 13.496], [1.472, 2.885, 6.422], [3.765, 5.163, 11.929], [7.544, 8.777, 12.133], [5.964, 8.455, 12.036], [0.607, 7.782, 6.555], [2.479, 5.444, 12.932], [0.201, 0.11, 6.676], [9.016, 9.253, 11.737], [6.277, 4.2, 11.968], [8.869, 1.622, 14.866], [10.153, 3.992, 16.396], [5.3, 9.202, 13.316], [1.792, 2.91, 8.014], [9.182, 0.542, 6.365], [5.285, 5.405, 11.445], [8.502, 2.25, 9.655], [9.522, 5.233, 7.775], [7.588, 1.976, 10.977], [10.143, 1.986, 9.669], [10.381, 8.952, 9.111], [7.81, 1.194, 6.861], [5.103, 0.162, 6.898], [3.623, 8.076, 7.444], [0.546, 4.372, 9.732], [9.369, 0.109, 12.528], [5.194, 0.178, 8.506], [0.514, 9.245, 5.841], [6.644, 5.122, 7.448], [0.252, 3.848, 5.949], [9.777, 5.136, 6.188], [3.42, 1.694, 11.2], [0.596, 1.788, 13.453], [8.309, 4.967, 5.466], [5.639, 7.519, 20.03], [5.394, 8.448, 22.724], [5.395, 5.728, 22.539], [1.898, 6.983, 24.121], [1.896, 5.729, 22.539], [7.096, 7.649, 17.413], [10.416, 8.526, 19.202], [5.392, 1.728, 24.113], [7.178, 9.896, 20.886], [3.642, 0.434, 24.477], [3.612, 1.712, 20.669], [7.143, 9.565, 23.01], [0.144, 4.32, 23.027], [1.892, 3.203, 22.73], [3.816, 8.454, 19.238], [7.141, 2.875, 24.547], [8.891, 1.728, 24.115], [8.894, 3.206, 22.734], [8.949, 4.29, 18.89], [10.442, 3.019, 18.187], [5.721, 5.05, 18.487], [7.143, 8.129, 24.543], [1.888, 0.479, 22.526], [8.898, 5.734, 22.545], [8.891, 0.481, 22.526], [1.896, 8.45, 22.723], [8.696, 9.967, 18.793], [0.142, 2.874, 24.548], [5.392, 0.477, 22.525], [5.514, 2.114, 18.671], [3.644, 4.318, 23.019], [2.062, 0.606, 20.25], [0.102, 4.472, 20.998], [5.22, 5.609, 20.395], [3.646, 8.131, 24.542], [1.869, 5.241, 20.291], [7.102, 3.223, 18.545], [9.032, 5.609, 20.397], [8.604, 7.493, 19.837], [3.614, 9.692, 20.873], [5.395, 6.981, 24.122], [0.457, 6.638, 19.629], [3.676, 4.417, 20.919], [2.587, 1.127, 18.346], [7.141, 0.433, 24.482], [3.647, 5.686, 24.494], [3.301, 6.615, 19.821], [7.054, 3.645, 16.519], [0.298, 1.299, 16.996], [3.645, 9.566, 23.006], [7.118, 4.812, 20.8], [1.54, 4.15, 18.663], [7.145, 5.686, 24.5], [10.265, 8.926, 17.223], [8.895, 8.452, 22.732], [0.04, 9.757, 20.83], [8.876, 0.772, 20.418], [5.394, 3.202, 22.728], [0.152, 5.687, 24.503], [1.891, 1.728, 24.114], [8.558, 1.857, 17.937], [5.385, 0.912, 20.293], [7.042, 8.673, 19.182], [7.462, 10.06, 15.678], [0.146, 9.568, 23.008], [0.139, 0.433, 24.483], [8.897, 6.984, 24.128], [9.116, 0.139, 16.769], [7.144, 4.32, 23.024], [0.156, 1.701, 19.898], [3.642, 2.875, 24.543], [0.149, 8.13, 24.541], [4.104, 7.676, 17.363], [1.572, 6.343, 16.608], [5.823, 0.321, 14.681], [5.372, 9.869, 18.874], [8.833, 7.652, 14.977], [2.569, 1.864, 15.276], [7.308, 1.987, 20.401], [2.358, 9.031, 13.05], [2.707, 6.464, 14.097], [5.624, 6.404, 16.767], [1.894, 9.179, 18.97], [3.72, 3.356, 17.258], [4.92, 2.255, 10.99], [1.977, 0.139, 16.664], [8.568, 3.717, 15.131], [6.366, 1.834, 13.266]]}, "structure_after_r2SCAN": {"cell_angstrom": [10.5, 10.5, 30.0], "elements": "Si O O Si O O O O O O O O O O Si O O O O Si O Si O Si O O O Si O O Si O Si Si O O O O O Si O O Si Si Si Si Si O O O O O O Si Si O O O Si Si Si Si O O O O O O Si Si O O O O O Hf O O Hf Hf O O O Hf Hf O Hf O Hf O O Hf O O O O O O O O O O Hf Hf O Hf O Hf Hf Hf O O Hf O O O O O O O O Hf O O O O O O Hf O O Hf O Hf Hf O Hf O Hf Hf Hf O O O O Rb Bi O Rb O O Rb O Bi O Rb O Bi Bi O", "tags": "0110000011001011011111110101001001100110111010111110011011000011000001101222211212122212221112222212212111211111211122111211212112221111222121221111111111111111", "positions_angstrom": [[5.218, 5.362, 8.217], [1.272, 6.165, 11.926], [8.404, 3.906, 9.569], [4.324, 3.213, 6.328], [1.137, 1.319, 6.143], [6.629, 0.207, 6.346], [0.399, 10.289, 8.298], [4.559, 6.758, 7.658], [2.172, 2.456, 10.47], [3.143, 1.673, 12.706], [2.836, 3.386, 5.686], [2.194, 7.564, 6.874], [0.9, 8.163, 10.13], [7.838, 1.337, 8.463], [1.018, 2.866, 9.45], [9.533, 6.272, 10.339], [4.456, 1.588, 6.456], [9.09, 9.319, 10.02], [5.788, 6.833, 12.062], [9.822, 0.933, 13.619], [5.385, 5.48, 9.8], [4.402, 9.814, 9.636], [3.448, 0.183, 10.601], [6.23, 2.58, 11.743], [0.028, 6.51, 5.725], [10.195, 10.256, 14.628], [10.154, 7.907, 7.879], [0.213, 7.067, 11.158], [5.563, 3.87, 5.452], [4.366, 4.037, 7.75], [1.989, 2.412, 13.633], [4.326, 9.26, 6.505], [7.028, 4.199, 6.153], [9.593, 4.982, 9.35], [9.941, 8.075, 12.21], [3.38, 8.829, 8.87], [7.637, 2.713, 6.362], [5.411, 8.964, 10.555], [1.999, 4.011, 13.375], [1.472, 2.885, 6.422], [3.729, 5.187, 11.82], [7.49, 8.81, 12.108], [5.917, 8.458, 12.012], [0.607, 7.782, 6.555], [2.494, 5.49, 12.872], [0.201, 0.11, 6.676], [8.943, 9.272, 11.648], [6.242, 4.216, 11.945], [8.756, 1.808, 14.49], [9.922, 4.165, 15.986], [5.178, 9.202, 13.233], [1.792, 2.91, 8.014], [9.182, 0.542, 6.365], [5.27, 5.425, 11.419], [8.483, 2.273, 9.647], [9.522, 5.233, 7.775], [7.544, 2.015, 10.946], [10.119, 2.002, 9.634], [10.381, 8.952, 9.111], [7.81, 1.194, 6.861], [5.103, 0.162, 6.898], [3.623, 8.076, 7.444], [0.548, 4.382, 9.733], [9.295, 0.215, 12.235], [5.194, 0.178, 8.506], [0.514, 9.245, 5.841], [6.644, 5.122, 7.448], [0.252, 3.848, 5.949], [9.777, 5.136, 6.188], [3.429, 1.712, 11.126], [0.543, 1.874, 13.108], [8.309, 4.967, 5.466], [5.323, 7.746, 19.579], [5.08, 8.65, 22.274], [5.081, 5.931, 22.09], [1.583, 7.185, 23.672], [1.582, 5.932, 22.09], [6.723, 7.834, 16.957], [10.093, 8.716, 18.828], [5.078, 1.93, 23.663], [6.858, 10.109, 20.426], [3.328, 0.637, 24.028], [3.318, 1.939, 20.306], [6.829, 9.768, 22.56], [-0.17, 4.523, 22.578], [1.577, 3.405, 22.281], [3.519, 8.668, 18.8], [6.826, 3.077, 24.098], [8.576, 1.93, 23.666], [8.579, 3.408, 22.285], [8.661, 4.536, 18.427], [10.156, 3.229, 17.819], [5.394, 5.26, 18.038], [6.829, 8.332, 24.094], [1.573, 0.682, 22.077], [8.584, 5.936, 22.096], [8.576, 0.683, 22.077], [1.582, 8.652, 22.274], [8.406, 10.164, 18.38], [-0.173, 3.077, 24.099], [5.078, 0.679, 22.076], [5.233, 2.323, 18.249], [3.329, 4.52, 22.57], [1.771, 0.841, 19.87], [-0.211, 4.661, 20.546], [4.903, 5.837, 19.948], [3.331, 8.334, 24.093], [1.566, 5.451, 19.881], [6.808, 3.457, 18.182], [8.724, 5.817, 19.959], [8.274, 7.688, 19.375], [3.331, 9.911, 20.422], [5.08, 7.184, 23.673], [0.139, 6.838, 19.242], [3.37, 4.639, 20.471], [2.409, 1.274, 17.997], [6.826, 0.635, 24.033], [3.333, 5.888, 24.045], [2.993, 6.816, 19.333], [6.803, 3.81, 16.119], [0.087, 1.473, 16.698], [3.33, 9.768, 22.556], [6.801, 4.995, 20.309], [1.26, 4.36, 18.243], [6.83, 5.889, 24.05], [9.978, 9.084, 16.853], [8.58, 8.655, 22.282], [-0.277, 9.969, 20.411], [8.561, 0.991, 19.988], [5.08, 3.404, 22.279], [-0.162, 5.889, 24.053], [1.576, 1.93, 23.665], [8.292, 2.062, 17.594], [5.069, 1.117, 19.86], [6.727, 8.889, 18.716], [7.261, 10.269, 15.381], [-0.169, 9.77, 22.558], [-0.175, 0.635, 24.034], [8.582, 7.187, 23.678], [8.91, 0.356, 16.428], [6.829, 4.522, 22.575], [-0.126, 1.917, 19.512], [3.327, 3.078, 24.094], [-0.166, 8.333, 24.092], [3.764, 7.948, 16.884], [1.234, 6.518, 16.321], [5.521, 0.406, 14.573], [5.07, 10.081, 18.398], [8.564, 7.778, 14.835], [2.375, 1.9, 15.084], [7.003, 2.213, 20.001], [2.272, 9.067, 13.103], [2.826, 6.476, 14.042], [5.23, 6.604, 16.306], [1.574, 9.364, 18.563], [3.43, 3.566, 16.866], [4.89, 2.328, 10.828], [1.722, 0.206, 16.411], [8.322, 3.89, 14.753], [6.186, 1.834, 13.156]]}, "run_times": ["melt and quench of 2 cells with the learned potential PET-MAD, 64 runs (160 atoms): 1,852 to 6,949 s each on 4 vCPUs (AMD EPYC, Intel Xeon).", "r²SCAN relaxation, 125 runs (160 atoms): 99 to 931 s each on 16 vCPUs (AMD EPYC, Intel Xeon).", "HSE06 single point, 3 runs (160 atoms): 389 to 431 s each on 16 vCPUs (AMD EPYC)."]}